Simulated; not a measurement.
{"formula": "HfZr3O8", "space_group": "P1", "property": "point defect", "of": {"defect": "interstitial H"}, "method": {"name": "HSE06 supercell at one k-point, with the atoms relaxed from where r²SCAN left them after a search in PBEsol, and corrected for its size, with r²SCAN's changes of energy in a larger supercell of 192 atoms", "program": "VASP 6.6.1, with our DFT code for the band gap and the permittivities, and pydefect 0.10.1 for the correction", "known_error": "Hydrogen's levels were 0.09 eV from measured ones on average in eight semiconductors, though in wide gaps it came out deep where a shallow state is also seen; those tests had no larger supercell and no relaxation in the hybrid."}, "notes": ["Charges from +1 to −1 were calculated, in a supercell of 96 atoms whose images lie 10.6 Å apart. There, at one mean-value k-point, away from Γ, VASP relaxed 42 defect structures with PBEsol, and then, with r²SCAN, the best at each charge that the defect held. A relaxation stops, often at its first step in the second functional, once it is predicted to gain under 4 meV more in the first or 8 meV in the second, and that gain is counted. One that runs out of steps may have up to 50 meV left. The size correction (after Kumagai and Oba) uses a static permittivity of 21 to 27 by axis.", "Only its likeliest places were calculated, so a lower one may have been missed. Only the nearest neighbours are listed, so longer bonds may be left out.", "The remaining notes are on the crystal's structure and ground state.", "The gap in r²SCAN is typically 20 to 30% too narrow, by our tests."], "caution": "Some of these results are doubtful; see the notes after them.", "values": {"host_band_gap_eV": 5.56, "stable_charges": [1, -1], "transition_levels": [{"charges": "+1/-1", "above_valence_band_eV": 4.0, "below_conduction_band_eV": 1.56}]}, "structure": {"cell": {"a": 5.062, "b": 5.088, "c": 5.276, "alpha": 89.92, "beta": 89.98, "gamma": 89.85}, "sites": [["Hf", "1a", 0, 0, 0], ["Zr", "1a", 0.0015, 0.4996, 0.5627], ["Zr", "1a", 0.534, 0.9992, 0.501], ["Zr", "1a", 0.5339, 0.4999, 0.0624], ["O", "1a", 0.1996, 0.8585, 0.6688], ["O", "1a", 0.2, 0.3551, 0.8999], ["O", "1a", 0.3337, 0.8597, 0.1672], ["O", "1a", 0.3392, 0.361, 0.4006], ["O", "1a", 0.732, 0.7508, 0.8025], ["O", "1a", 0.7329, 0.2495, 0.7626], ["O", "1a", 0.8059, 0.7519, 0.3005], ["O", "1a", 0.807, 0.2502, 0.261]], "relaxed_in": "r²SCAN", "starting_structure": "an ordered model of a disordered alloy, made by putting other elements into a structure from the Materials Project or the Crystallography Open Database and relaxing it with the learned potential PET-OMat"}, "ground_state": {"method": "r²SCAN", "program": "our DFT code", "energy_above_hull_meV_per_atom": 18, "magnetic_order": "none"}, "notes_on_the_results": {"notes": ["VASP then relaxed the perfect cell and four of the defect's structures in HSE06, on the same lattice. The perfect cell's atoms moved by up to 0.02 Å, which gained 0.04 eV, and the defect's structures were given the same moves beforehand. The valence-band top is the perfect cell's highest level, moved by r²SCAN's step from its k-point to the true top. The gap of 5.56 eV is HSE06's by our DFT code on r²SCAN's structure, plus the 0.02 eV by which relaxing widened it at the cell's k-point. These values leave out spin–orbit coupling, which hardly changes the ground state's gap.", "With r²SCAN, VASP also relaxed the states that are stable or nearly so in a larger supercell, of 192 atoms whose images lie 14.3 Å apart, and corrected them likewise. That changed their energies by 0.00 eV at +1, +0.01 eV at 0 and +0.03 eV at −1. HSE06 wasn't run in that cell, and its energies at those charges are given the same changes.", "As the Fermi level rises through the gap, the defect's charge goes from +1 to −1. (+1/−1) lies 4.00 eV above the valence-band top and 1.56 eV below the conduction-band bottom. It takes more than one electron at once (negative U), and there the charge 0 lies 1.19 eV higher.", "Counting from the valence-band top, the study from r²SCAN's energies, in HSE06's gap of 5.54 eV on r²SCAN's structure, has (+1/−1) at 3.88 eV.", "At a charge of +1, it has 1 O at 0.97 Å. At a charge of −1, it has 2 Zr at 1.96 to 2.00 Å and 5 O at 2.12 to 2.34 Å.", "The defect's own relaxation in HSE06 gained 0.03 eV at +1, 0.03 eV at 0 and 0.01 eV at −1.", "From H₂ gas at 1000 K and 1 bar, whatever else that would form, H⁺ costs −2.01 eV with the Fermi level at the valence-band top.", "HSE06 often makes so wide a gap too narrow, by a few tenths of an eV or, in the widest, by over 2 eV, so levels may lie further from one edge or both than is given, and one just inside the true gap may be missed."]}, "run_times": {"this_property": ["Our DFT code, r²SCAN single point (12 atoms, 72 k-points): 7 s on 4 vCPUs (AMD EPYC 9R45).", "Our DFT code, HSE06 single point with band energies (12 atoms, 36 k-points, bands at 8 k-points): 76 s on 16 vCPUs (AMD EPYC).", "Our DFT code, r²SCAN single point with band energies (12 atoms, 128 k-points, bands at 4 k-points): 14 s on 4 vCPUs (Intel Xeon 6975P-C).", "Our DFT code, r²SCAN DFPT Γ-point phonons, permittivity and Born charges with their ground state (12 atoms, 72 k-points, further k-points of its own for the field's response): 3.4 min on 4 vCPUs (Intel Xeon Platinum 8259CL).", "pydefect, finite-size charge corrections, 51 runs: 2 to 4 s each on 4 vCPUs, summing to 2.2 min.", "Its runs, timed or not, include those on the perfect crystal, and the semilocal search for the defect's structures."]}}